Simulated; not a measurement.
{"formula": "Y4CS3", "space_group": "Cmmm", "property": "optical response and colour of a metal", "method": {"name": "r²SCAN", "program": "dft", "known_error": "In our tests on 21 metals, its reflectance near 633 nm missed the measured one by 4 percentage points in the median, but by 19 to 28 in copper, TiN and AuAl₂, and in an earlier test by 38 in VN."}, "notes": ["The spectrum is that of independent particles, without local fields or spin–orbit coupling. The free electrons' damping isn't calculated, but taken as 0.1 eV. The transitions between bands are smeared by 0.1 eV, and their lifetimes, which would smooth peaks and dips, are left out.", "A reflectance is a flat surface's at normal incidence, and the colour is that of its mirror reflection in daylight. They and ε are means over polarisations. The film is free-standing and has that mean ε, and the sunlight is AM1.5G. The sphere is far smaller than the wavelength, and a value for a range is a mean over photon energy. The dip is the lowest clear local minimum from 390 to 750 nm, and its place is only rough.", "The lowest plasmon is taken as the first energy at which ε₁ rises through zero with an ε₂ under 2, or under 5 if that zero is sharp. The strongest peak of energy loss can lie far higher. Over 8 eV ε₁ often grazes zero, so the plasmon can be many eV wide, and another zero could have counted. Its energy hasn't been tested against measurement."], "values": {"unscreened_plasma_energy_of_free_electrons_eV": 3.73, "least_unscreened_plasma_energy_over_polarisations_eV": 3.63, "polarisation_of_plasmon_and_onset": "none, as they are those of the mean ε", "lowest_plasmon_eV": 17.38, "interband_onset_eV": null, "reflectance_percent": {"450 nm": 21, "550 nm": 21, "633 nm": 18, "650 nm": 22}, "permittivity_at_633_nm": {"ε1": 0.86, "ε2": 2.9}, "dip_in_reflectance": {"wavelength_nm": 390, "reflectance_percent": 16}, "interband_ε2": {"0.5 eV": 56, "0.75 eV": 14, "1 eV": 6.2, "1.25 eV": 7.0, "1.5 eV": 5.3, "2 eV": 2.7, "3 eV": 3.5, "5 eV": 4.8}, "colour_CIELAB": {"L*": 52, "a*": -5, "b*": -3, "C*": 6}, "sunlight_absorbed_by_an_opaque_piece_percent": 55, "daylight_through_a_10_nm_film_percent": 67, "width_of_hyperbolic_range_eV": 0.0, "absorption_of_a_small_sphere_in_water_um2_per_um3": {"400 to 700 nm": 21, "700 to 1350 nm": 21}, "mean_interband_ε2_from_800_to_2500_nm": 13}, "structure": {"cell": {"a": 7.781, "b": 10.892, "c": 3.804}, "sites": [["Y", "4g", 0.2807, 0, 0], ["Y", "4j", 0, 0.2691, 0.5], ["C", "2c", 0.5, 0, 0.5], ["S", "2d", 0, 0, 0.5], ["S", "4e", 0.25, 0.25, 0]], "relaxed_in": "r²SCAN", "starting_structure": "a calculated one from the Alexandria database"}, "ground_state": {"method": "r²SCAN", "program": "dft", "energy_above_hull_meV_per_atom": 5, "magnetic_order": "none"}, "notes_on_the_results": {"notes": ["The free electrons' plasma energy is 3.73 eV (3.9 along a, 3.6 along b and 3.7 along c). The mean ε₁ first rises through zero at 1.89 eV, but with an ε₂ of 3.0 that is too damped to count as a plasmon. With such a loss a zero counts only if its width is under a fifth of its energy, and this one's width is 0.52 eV. The lowest zero that is sharp, or has little loss, is the plasmon at 17.38 eV.", "Up to 8 eV, the mean ε₂ of the transitions between bands has local peaks of 4.8 at 2.5 eV and 8.3 at 6.5 eV. It is already over 1 at 0.3 eV, the lowest energy that is looked at, so no onset is given. A clear window, in which it stays under 1 just above the plasmon, is looked for only where the plasmon lies under 5 eV.", "At 633 nm, depending on the polarisation, it reflects 13% along a, 22% along b and 21% along c, a contrast of 9 points.", "Between 0.5 and 5 eV, a small sphere of it in water absorbs with its most prominent peak at 1.70 eV, where its cross-section for each volume is 44 μm² per μm³ and ε is −3.0 + 2.7i for the polarisation that absorbs most. The sphere's plasmon needs ε₁ near −3.5 and a small ε₂.", "From 7.68 eV to 7.95 eV, ε₁ is negative for one polarisation and positive for another, and that is the widest of several such stretches. But to count as hyperbolic it has to be larger in size than ε₂ in both, and no such range is 0.05 eV wide. Within that stretch it comes nearest at 7.80 eV, where ε is −0.59 + 6.5i along a, 0.17 + 5.9i along b and −0.55 + 5.8i along c."]}, "run_times": {"this_property": ["r²SCAN single point with independent-particle optics (8 atoms, 384 k-points, 192-point k-mesh for the optics, 101 bands, k·p interpolation between the k-points): 79 s on 4 vCPUs (AMD EPYC)."]}}